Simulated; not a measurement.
{"formula": "BaZn3V2O8(OH)2", "space_group": "R-3m", "property": "point defect", "of": {"defect": "K on Ba's site"}, "method": {"name": "HSE06 supercell at one k-point, with the atoms held where r²SCAN left them after a search in PBEsol, and corrected for its size", "program": "VASP 6.6.1, with our DFT code for the band gap and the permittivities, and pydefect 0.10.1 for the correction"}, "notes": ["Only the nearest neighbours are listed, so longer bonds may be left out.", "In such a compound of V, HSE06's gap may be too wide as well as too narrow, and the levels' depths err with it.", "The remaining notes are on the crystal's structure and ground state.", "In our tests on thirteen oxides of pentavalent V, the gap in r²SCAN was from 13% narrower than the measured one to 30% wider, and more often wider."], "caution": "Some of these results are doubtful; see the notes after them.", "values": {"host_band_gap_eV": 4.66, "stable_charges": [0, -1], "further_charges_may_be_stable": true, "transition_levels": [{"charges": "0/-1", "above_valence_band_eV": null, "below_conduction_band_eV": null}]}, "structure": {"cell": {"a": 5.941, "c": 20.941}, "sites": [["Ba", "3a", 0, 0, 0], ["Zn", "9d", 0.5, 0, 0.5], ["V", "6c", 0, 0, 0.4121], ["O", "6c", 0, 0, 0.2102], ["O", "6c", 0, 0, 0.3326], ["O", "18h", 0.1607, 0.8393, 0.562], ["H", "6c", 0, 0, 0.2577]], "relaxed_in": "r²SCAN", "starting_structure": "a measured one from the Crystallography Open Database"}, "ground_state": {"method": "r²SCAN", "program": "our DFT code", "energy_above_hull_meV_per_atom": 0, "magnetic_order": "none"}, "notes_on_the_results": {"notes": ["By its imaginary polar vibration the perfect crystal would distort at 0 K, and these numbers are for the undistorted form.", "Charges from +1 to −1 were calculated, in a supercell of 72 atoms whose images lie 9.8 Å apart. There, at one mean-value k-point, away from Γ, VASP relaxed nine defect structures with PBEsol, and then, with r²SCAN, the best at each charge that the defect held. A relaxation stops, often at its first step in the second functional, once it is predicted to gain under 4 meV more in the first or 8 meV in the second, and that gain is counted. One that runs out of steps may have up to 50 meV left. The size correction (after Kumagai and Oba) uses a static permittivity taken as 12 to 54 by axis. In our DFT code's perturbation theory with r²SCAN a polar vibration is imaginary, at 21i cm⁻¹, so the crystal has no static permittivity of its own, and that vibration is taken as real and very soft.", "VASP then ran HSE06 on two of the defect's structures and on the perfect cell, with the atoms held. Those are the states that were stable in r²SCAN or might become so, and the hybrid hasn't tested any other charge. The valence-band top is the perfect cell's highest level, moved by r²SCAN's step from its k-point to the true top, and the gap of 4.7 eV is HSE06's by our DFT code.", "As the Fermi level rises through the gap, the defect's charge goes from 0 to −1. (0/−1) isn't settled: at a charge of 0, the search for a trapped hole found only one that has at most a quarter of its orbital on any one atom, and whose depth this method can't give. Such a carrier can still be a small polaron that one atom shares with its neighbours. By r²SCAN or r²SCAN+rVV10, with the self-interaction taken out, most that we examined had over two thirds of their orbital on seven atoms. It isn't known whether the defect can turn positive.", "Counting from the valence-band top, the study from r²SCAN's energies, in the same gap, has (0/−1) not settled.", "At a charge of −1, it has 12 O at 2.86 to 3.58 Å, where Ba had 12 O at 2.82 to 3.43 Å.", "In HSE06 some of the charge is in a band at a charge of 0, so that state is left out.", "These further numbers aren't settled. A state at a charge of 0 isn't counted, since some of the charge is in a band. If it is counted, then by HSE06's own states, at 0 and −1, (0/−1) lies 0.06 eV above the valence-band top. The energy of a hole in a wide orbital depends on the cell. At its one k-point, the perfect crystal's highest filled level lies 0.11 eV below the valence-band top, and the hole gains up to 0.15 eV by exchange with itself."], "on_the_method": {"known_error": "Only two deep acceptors' levels were checked, which were 0.06 and 0.13 eV deeper than measured."}}, "run_times": {"this_property": ["Our DFT code, r²SCAN single point (18 atoms, 50 k-points): 10 s on 4 vCPUs (AMD EPYC).", "Our DFT code, HSE06 single point with band energies (18 atoms, 25 k-points, bands at 3 k-points): 56 s on 16 vCPUs (AMD EPYC).", "Our DFT code, r²SCAN single point with band energies (18 atoms, 108 k-points, bands at 4 k-points): 11 s on 4 vCPUs (AMD EPYC).", "Our DFT code, r²SCAN DFPT Γ-point phonons, permittivity and Born charges with their ground state (18 atoms, 50 k-points, further k-points of its own for the field's response): 32 s on 16 vCPUs (AMD EPYC).", "pydefect, finite-size charge corrections, 13 runs: 2 to 4 s each on 4 vCPUs (AMD EPYC), summing to 35 s.", "Its runs, timed or not, include those on the perfect crystal, and the semilocal search for the defect's structures."]}}